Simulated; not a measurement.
{"title": "HF breaking the Si–Si chain bond of (*Si)(*SiH)₂SiBr, on Si(110), with one H on each top Si atom", "sort": "cleavage of a chain bond", "process": "chemical etching, by neutral molecules or atoms in a vacuum, with no ions, light or solvent", "equation": "(*Si)(*SiH)₂SiBr + HF(g) → (*Si)(*SiH)SiBrF + *SiH₂", "notation": "A star marks an atom that is bound to the rest of the solid, a dot a dangling bond, and (g) one molecule or atom in the gas.", "surface": "Si(110), with one H on each top Si atom. On the reacting Si atom, Br took the place of H.", "molecules": ["HF, hydrogen fluoride"], "series": [{"series": "A molecule breaks one of a surface atom's bonds (the proton's relay: none; the surface: Si(110), with one H on each top Si atom; the site: 1; the bond: to *SiH (a chain bond); the atom's end groups: Br; the atom's bonds to the solid: 3)", "what_changes": "the etchant", "here": "HF"}, {"series": "A molecule breaks one of a surface atom's bonds (the etchant: HF; the proton's relay: none; the surface: Si(110), with one H on each top Si atom; the site: 1; the bond: to *SiH (a chain bond); the atom's bonds to the solid: 3)", "what_changes": "the atom's end groups", "here": "Br"}, {"series": "A molecule breaks one of a surface atom's bonds (the etchant: HF; the proton's relay: none; the atom's end groups: Br; the atom's bonds to the solid: 3; the kind of bond: one to the solid)", "what_changes": "the surface and its site", "here": "Si(110), with one H on each top Si atom; site 1; (*Si)(*SiH)₂SiBr; bond to *SiH (a chain bond)"}], "method": {"slab": "The slab was cut from the bulk crystal, with 5 atomic layers and an H-capped back. The lowest layer and its H are held. For this record DFT relaxed all but the 24 held atoms of the slab's 84 (Si₆₀H₂₃Br), in a periodic cell of 11.53 by 10.87 Å at 90° (1.25 nm²) that is 25 Å high. The cell's sides and the held atoms' places were set beforehand, with our DFT code, another plane-wave PAW code.", "dft": "Plane-wave PAW DFT in VASP 6.6.1, with a cutoff of 500 eV, a 2×2 mesh of k-points shifted from Γ by 0.5 and 0.5 of a step, Gaussian smearing of 0.01 eV and a dipole correction. Each gas is one molecule in a box, at the same cutoff. The PAW datasets are VASP's Br_GW, F_GW_new, H_GW and Si, whose projectors are applied in real space on slabs. Structures were converged on r²SCAN+rVV10's own forces, to 0.03 eV/Å unless a doubt says otherwise, by our optimiser, in which a learned potential only chooses the next point. Each energy is then a single point from a fresh start, with its total moment held at a whole number. Where a closed shell on a slab had orbitals that polarise easily, or a narrow gap, a start with opposed moments was tried too, and a triplet if that won, if the gap was narrow or, in r²SCAN+rVV10, if one atom had filled and empty levels close together. A molecule with a small gap was tried at other total moments. Other methods began from r²SCAN+rVV10's moments, and on a slab kept an open shell's total. The lowest state is given, and that search can miss a lower one. The values in HSE06-D3(BJ), rev-vdW-DF2 and RPBE are such single points on r²SCAN+rVV10's structures, and not those methods' own minima or saddles. RPBE has no dispersion term, so can put a state that dispersion binds, as it does a large adsorbed molecule, far too high. Short launches in RPBE start each run, seed its spins, and print the charges of r²SCAN+rVV10's orbitals, which they then hold still. Their energies and forces, of which VASP can warn, aren't used. HSE06's exact exchange is on VASP's coarser grid (PRECFOCK = Fast), which by an estimate puts about 1% of such cases off by 0.02 to 0.05 eV, or over 10% of a small value.", "search": "Paths were searched with the potential PET-MAD (PET-MAD-S 1.6, learned from r²SCAN without spin), with D3(BJ) added. From 2 choices of reacting atoms it relaxed 96 poses with the bonds half made, tried to climb from 2 of them to saddles, and drove the bonds from 26 other starts, and found 6 paths, repeats included. 2 of the lowest paths were then tried in DFT. Each saddle has a negative curvature in DFT, and was followed down on both sides. A lower path, or another reaction altogether, may exist. Any barrier between the gas and the path's start wasn't searched for in DFT. Beside those counts, a second search from 22 new starts, with another learned potential, offered DFT one further path. The lowest product was also sought by a second search, from new starts. ", "clusters": "A value “on a cluster” is the slab's in HSE06-D3(BJ), plus the named method's less HSE06-D3(BJ)'s on H14BrFSi6, which is cut from each structure around the reacting atoms, with H on its 10 cut bonds. A gas is its own cluster. Those runs are PySCF's, all-electron and scalar-relativistic (X2C), with density fitting and no counterpoise correction. The functionals are in x2c-TZVPPall with added diffuse functions, and the VV10 and rVV10 terms are evaluated on densities that were converged without them. CCSD(T) is on restricted Hartree–Fock orbitals in x2c-TZVPPall, with a frozen core, and without the empty natural orbitals that MP2 and HSE06 hardly fill. MP2 adds those orbitals and the step to x2c-QZVPPall with diffuse functions, without extrapolating. Whatever the cluster leaves out, such as most of a molecule's binding by dispersion, stays the hybrid's. As a test of the cut, the change from r²SCAN+rVV10 to HSE06-D3(BJ) in the reaction energy differs by 0.04 eV between cluster and slab, or 14% of that value. In six steps of deposition, ωB97M-V's values on a cluster lay a mean 0.07 eV (6%) from its values on the whole slab in our DFT code, mostly binding more, and 0.19 eV (25%) for one adsorption.", "zero_point_terms": "They are harmonic, from the vibrations of 12 atoms at and around the reacting bonds, with all the others held. DFT's are from central differences of 0.03 Å, which soften the turning of an X–H, so that a free H₂'s or HF's reads up to about 200i cm⁻¹. "}, "known_errors": ["Where 17 saddles from the same search were set against experiments, mostly for small molecules on silicon and metals, r²SCAN+rVV10's energy from the gas was off by 0.38 eV on average (70% of their mean size), and too low in 16. Against seven measured activation energies of eliminations from silanes, halodisilanes and germanes in the gas, r²SCAN+rVV10 with zero-point terms was off by 0.18 eV on average (8%), and missed our mark on the changes between like reactions (0.28 eV off, or about 100% of their mean size). On those molecules ωB97M-V (7%) and CCSD(T) (5%) met our marks. The highest step of one atom's removal didn't predict the measured activation energies of eight whole etches of Si and SiO₂, and missed our mark. Three of those, all by halogens or their atoms, had a stage for which no path to a stable product was found, and the other five were off by 0.8 eV on average (about 80%). These checks, and any counts of repeated searches, are from calculations in our DFT code, another code. The quickest 26 of 28 steps that were searched afresh in both codes had the same sort of outcome, though in one a search found only a part of the path. Their r²SCAN+rVV10 barriers and other energies differed by a mean 0.018 eV (under 2%), and by at most 0.05 eV but for two reaction energies (0.13 and 0.28 eV), whose searches probably found different products. The other 2 weren't compared.", "In a random 44 steps with a whole barrier, a harder search from another seed moved that by a mean 0.04 eV (3%), and lowered no highest saddle by over 0.05 eV, but in two it found only a barrier 0.3 or 0.5 eV (5 or 48%) higher. Of eight with a partial or stray path, it lowered one by 1.05 eV (75% of those barriers' mean). Of 11 with no barrier, it gave a saddle in one. ", "Energies are electronic ones, extrapolated to no smearing, with no zero-point, thermal or entropy terms and no spin–orbit coupling. They hold for this slab and coverage, and the slab's size wasn't varied for this case."], "reacting_bonds": {"mechanism_searched": "The reacting Si atom gains F, and the Si atom from which it parts gains H.", "site_and_mechanism": "directly", "bonds_to_form": ["Si49–F85", "Si58–H86"], "bonds_to_break": ["F85–H86", "Si49–Si58"]}, "outcome": "Two saddles were found on the path. On the way other bonds change, and later change back (in intermediate 1, Si49–H86 and Si58–F85 formed). Its highest saddle adds the acid across the bond the other way round, and the H and the halogen then change places. ", "values": [{"quantity": "barrier", "definition": "The energy of saddle 1 less that of the path's start. It's the path's largest rise from a minimum to a later saddle.", "eV": {"r²SCAN+rVV10": 2.04, "CCSD(T) on a cluster": null, "HSE06-D3(BJ)": 2.2, "rev-vdW-DF2": 1.95, "RPBE": 2.2, "ωB97M-V on a cluster": null}, "agreement": "The slab's 3 methods with dispersion span 0.25 eV, or 12% of r²SCAN+rVV10's value.", "zero_point_term_to_add_eV": {"r²SCAN+rVV10": -0.11}}, {"quantity": "saddle's energy from the gas", "definition": "The energy of saddle 1 less that of the reactants apart. It's negative where the saddle lies below the gas's level.", "eV": {"r²SCAN+rVV10": 1.8, "CCSD(T) on a cluster": null, "HSE06-D3(BJ)": 1.98, "rev-vdW-DF2": 1.72, "RPBE": 2.12, "ωB97M-V on a cluster": null}, "agreement": "The slab's 3 methods with dispersion agree on the sign, and span 0.26 eV, or 14% of r²SCAN+rVV10's value. RPBE, without dispersion, has the same sign as r²SCAN+rVV10.", "zero_point_term_to_add_eV": {"r²SCAN+rVV10": -0.06}}, {"quantity": "reverse barrier, with further reactions", "definition": "The energy of saddle 1 less that of intermediate 1. It's the largest such rise on the way back from the path's end. It isn't that of the equation as written, since other bonds have changed too (in intermediate 1, Si49–H86 formed).", "eV": {"r²SCAN+rVV10": 1.94, "CCSD(T) on a cluster": null, "HSE06-D3(BJ)": 1.97, "rev-vdW-DF2": 1.76, "RPBE": 1.69, "ωB97M-V on a cluster": null}, "agreement": "The slab's 3 methods with dispersion span 0.21 eV, or 11% of r²SCAN+rVV10's value.", "zero_point_term_to_add_eV": {"r²SCAN+rVV10": -0.11}}, {"quantity": "adsorption energy", "definition": "The energy of the path's start less that of the reactants apart. It's negative where the gas binds, before it reacts. Only places near the reacting sites were searched.", "eV": {"r²SCAN+rVV10": -0.24, "CCSD(T) on a cluster": null, "HSE06-D3(BJ)": -0.22, "rev-vdW-DF2": -0.23, "RPBE": -0.08, "ωB97M-V on a cluster": null}, "agreement": "The slab's 3 methods with dispersion agree on the sign, and span 0.02 eV, or 8% of r²SCAN+rVV10's value. RPBE, without dispersion, has the same sign as r²SCAN+rVV10.", "zero_point_term_to_add_eV": {"r²SCAN+rVV10": 0.05}}, {"quantity": "reaction energy", "definition": "The energy of the path's end less that of the reactants apart. It's negative where the step releases energy. The product is the minimum in which this path ends, and may not be the lowest.", "eV": {"r²SCAN+rVV10": 0.32, "CCSD(T) on a cluster": 0.42, "HSE06-D3(BJ)": 0.49, "rev-vdW-DF2": 0.38, "RPBE": 0.86, "ωB97M-V on a cluster": 0.28}, "agreement": "The slab's 3 methods with dispersion agree on the sign, and span 0.17 eV, or 53% of r²SCAN+rVV10's value. RPBE, without dispersion, has the same sign as r²SCAN+rVV10.", "zero_point_term_to_add_eV": {"r²SCAN+rVV10": 0.03}}, {"quantity": "reaction energy to the lowest product found", "definition": "The same equation's energy, to the lowest product found, which was built from another form of it by exchanging two groups on the reacting atom, and relaxed by DFT. No path to that product is given. This case's series take this value. Its route or site: directly. In it Si49 is bonded to F85, Br84, Si56 and Si46; Si58 is bonded to H81, H86, Si40 and Si51; F85 is bonded to Si49; H86 is bonded to Si58.", "eV": {"r²SCAN+rVV10": -0.05, "HSE06-D3(BJ)": 0.14, "rev-vdW-DF2": 0.05, "RPBE": 0.54}, "agreement": "The slab's 3 methods with dispersion disagree on the sign, and span 0.19 eV. RPBE, without dispersion, has the opposite sign to r²SCAN+rVV10."}], "rate_constants": {"about": "log₁₀ of rates in s⁻¹ over one saddle at one site, by harmonic transition-state theory. Each takes its method's energies, and r²SCAN+rVV10's quantum vibrations of the atoms that the zero-point terms cover, with those under 50 cm⁻¹ raised to that. The spread is that of the methods with dispersion. It isn't the whole error, since tunnelling, other paths, anharmonic motion and the other atoms' entropy are left out. None is given where a barrier is too low for the theory, or from a molecule that the method binds by under 3kT. They haven't been checked against measurements, and aren't rates of growth or etching.", "tables": [{"of": "From the gas over saddle 1. It's for a free site and an ideal gas at 1 Torr, and holds while adsorbed molecules mostly desorb again. None is given where they would mostly fill the site.", "rates": [{"celsius": 25, "log10_per_second": {"r²SCAN+rVV10": -25.9, "HSE06-D3(BJ)": -28.9, "rev-vdW-DF2": -24.7, "RPBE": -31.4}, "spread_in_decades": 4.2}, {"celsius": 250, "log10_per_second": {"r²SCAN+rVV10": -13.4, "HSE06-D3(BJ)": -15.1, "rev-vdW-DF2": -12.7, "RPBE": -16.5}, "spread_in_decades": 2.4}, {"celsius": 600, "log10_per_second": {"r²SCAN+rVV10": -6.6, "HSE06-D3(BJ)": -7.6, "rev-vdW-DF2": -6.2, "RPBE": -8.5}, "spread_in_decades": 1.4}]}, {"of": "From the path's start over saddle 1. The molecule can desorb instead, so this doesn't rank gases by how readily they react.", "rates": [{"celsius": 25, "log10_per_second": {"r²SCAN+rVV10": -20.4, "HSE06-D3(BJ)": -23.1, "rev-vdW-DF2": -18.9, "RPBE": null}, "spread_in_decades": 4.2}, {"celsius": 250, "log10_per_second": {"r²SCAN+rVV10": -6.5, "HSE06-D3(BJ)": -8.0, "rev-vdW-DF2": -5.6, "RPBE": null}, "spread_in_decades": 2.4}]}]}, "notes": ["CCSD(T) on a cluster gave no energy for the path's start, saddle 1, intermediate 1 and saddle 2. That calculation wasn't run.", "ωB97M-V on a cluster gave no energy for the path's start, saddle 1, intermediate 1 and saddle 2. That calculation wasn't run."], "states": {"about": "All of these are r²SCAN+rVV10's, unless a key names another method. An atom's number is its place in the cell, and a bonded neighbour is any atom within about 1.3 times the sum of the covalent radii, which at a saddle can be a mere contact. Energies count from the surface before the step, with any arriving gas far away. An imaginary wavenumber is from DFT's curvature along a direction that the optimiser's model gave, so its size is roughly a lower limit. Stiff vibrations are the harmonic ones above 1300 cm⁻¹, of the atoms around the reacting bonds alone. A slab's gap and edges are those of the whole thin slab at its k-points, surface states and underside included, so they aren't the material's own. Those points omit Γ, so they can overstate even the slab's gap, and serve only to compare states. Where a molecule has no bound empty level, its LUMO is a state of its box. The dipole is the whole cell's, and is positive where its positive end is on top. Bader's charges are left out where their basins were doubtful, and on a slab with covalent bonds between like atoms, where their signs can mislead. Hirshfeld's are on another scale, and are usually several times smaller. ", "in_order": [{"state": "the surface before the step", "is": "a minimum", "lengths_Å": {"Si49–Si58": 2.34}, "stiff_vibrations_per_cm": [2152, 2154, 2156], "bonded_neighbours_Å": {"Si49": "Br84 2.26, Si56 2.34, Si58 2.34, Si46 2.35", "Si58": "H81 1.49, Si49 2.34, Si40 2.34, Si51 2.34"}, "hirshfeld_charges_e": {"Si49": 0.08, "Si58": 0.06}, "gap_eV": {"r²SCAN+rVV10": 2.08, "HSE06-D3(BJ)": 2.51}, "band_edges_from_the_vacuum_eV": {"r²SCAN+rVV10": {"highest_filled": -5.47, "lowest_empty": -3.39}, "HSE06-D3(BJ)": {"highest_filled": -5.71, "lowest_empty": -3.2}}, "dipole_e_Å": -0.12}, {"state": "the arriving gas", "is": "a molecule of HF", "lengths_Å": {"F85–H86": 0.92}, "stiff_vibrations_per_cm": [4055], "bonded_neighbours_Å": {"F85": "H86 0.92", "H86": "F85 0.92"}, "hirshfeld_charges_e": {"F85": -0.22, "H86": 0.22}, "homo_lumo_gap_eV": {"r²SCAN+rVV10": 9.72, "HSE06-D3(BJ)": 10.73}}, {"state": "the path's start", "is": "a minimum", "energy_eV": -0.24, "lengths_Å": {"Si49–F85": 3.77, "Si58–H86": 3.6, "F85–H86": 0.93, "Si49–Si58": 2.34}, "stiff_vibrations_per_cm": [2153, 2167, 2172, 3769], "bonded_neighbours_Å": {"Si49": "Br84 2.29, Si56 2.34, Si58 2.34, Si46 2.36", "Si58": "H81 1.49, Si49 2.34, Si40 2.34, Si51 2.34", "F85": "H86 0.93", "H86": "F85 0.93"}, "hirshfeld_charges_e": {"Si49": 0.08, "Si58": 0.06, "F85": -0.22, "H86": 0.13}, "gap_eV": {"r²SCAN+rVV10": 2.08, "HSE06-D3(BJ)": 2.51}, "dipole_e_Å": -0.3}, {"state": "saddle 1", "is": "a saddle", "energy_eV": 1.8, "lengths_Å": {"Si49–F85": 2.89, "Si58–H86": 1.96, "F85–H86": 1.13, "Si49–Si58": 2.76}, "angles_deg": {"H86–F85–Si49": 10, "Si58–Si49–F85": 39, "F85–H86–Si58": 71, "Si49–Si58–H86": 40}, "imaginary_wavenumber_per_cm": 823, "stiff_vibrations_per_cm": [1493, 2108, 2146, 2160], "bonded_neighbours_Å": {"Si49": "H86 1.79, Br84 2.27, Si56 2.35, Si46 2.36, Si58 2.76", "Si58": "H81 1.50, F85 1.91, Si51 2.34, Si40 2.35, Si49 2.76", "F85": "H86 1.13, Si58 1.91", "H86": "F85 1.13, Si49 1.79"}, "hirshfeld_charges_e": {"Si49": 0.06, "Si58": 0.14, "F85": -0.1, "H86": 0.05}, "gap_eV": {"r²SCAN+rVV10": 1.98, "HSE06-D3(BJ)": 2.41}, "dipole_e_Å": -0.18}, {"state": "intermediate 1", "is": "a minimum", "energy_eV": -0.14, "lengths_Å": {"Si49–F85": 2.92, "Si58–H86": 1.98, "F85–H86": 2.29, "Si49–Si58": 3.3}, "stiff_vibrations_per_cm": [2106, 2157, 2174, 2197], "bonded_neighbours_Å": {"Si49": "H86 1.49, Br84 2.23, Si46 2.31, Si56 2.32", "Si58": "H81 1.49, F85 1.62, Si51 2.35, Si40 2.36", "F85": "Si58 1.62", "H86": "Si49 1.49"}, "hirshfeld_charges_e": {"Si49": 0.14, "Si58": 0.22, "F85": -0.18, "H86": -0.09}, "gap_eV": {"r²SCAN+rVV10": 2.04, "HSE06-D3(BJ)": 2.47}, "dipole_e_Å": -0.18, "other_bonds_since_the_reactants": "Si49–H86 and Si58–F85 formed"}, {"state": "saddle 2", "is": "a saddle", "energy_eV": 0.75, "lengths_Å": {"Si49–F85": 1.81, "Si58–H86": 1.65, "F85–H86": 2.1, "Si49–Si58": 2.8}, "angles_deg": {"H86–F85–Si49": 50, "Si58–Si49–F85": 42, "F85–H86–Si58": 59, "Si49–Si58–H86": 32}, "stiff_vibrations_per_cm": [1502, 1544, 2143, 2154, 2155], "bonded_neighbours_Å": {"Si49": "H86 1.66, F85 1.81, Br84 2.28, Si56 2.33, Si46 2.39", "Si58": "H81 1.49, H86 1.65, F85 1.90, Si51 2.33, Si40 2.33", "F85": "Si49 1.81, Si58 1.90", "H86": "Si58 1.65, Si49 1.66"}, "hirshfeld_charges_e": {"Si49": 0.19, "Si58": 0.18, "F85": -0.12, "H86": -0.09}, "gap_eV": {"r²SCAN+rVV10": 1.99, "HSE06-D3(BJ)": 2.43}, "dipole_e_Å": -0.15}, {"state": "the path's end", "is": "a minimum", "energy_eV": 0.32, "lengths_Å": {"Si49–F85": 1.63, "Si58–H86": 1.52, "F85–H86": 2.26, "Si49–Si58": 3.09}, "stiff_vibrations_per_cm": [1981, 2160, 2178, 2197], "bonded_neighbours_Å": {"Si49": "F85 1.63, Br84 2.29, Si56 2.36, Si46 2.42", "Si58": "H81 1.49, H86 1.52, Si40 2.29, Si51 2.33", "F85": "Si49 1.63", "H86": "Si58 1.52"}, "hirshfeld_charges_e": {"Si49": 0.24, "Si58": 0.14, "F85": -0.17, "H86": -0.09}, "gap_eV": {"r²SCAN+rVV10": 2.03, "HSE06-D3(BJ)": 2.47}, "dipole_e_Å": -0.21}]}, "structures": {"about": "Positions in Å of the reacting groups and the atoms that hold them, with the vacuum along +z. The minima and saddles are r²SCAN+rVV10's. The slab is periodic in its plane, so two bonded atoms may be printed a cell apart.", "the path's start": "Si40 7.69 6.81 12.94; Si46 5.77 2.70 12.98; Si49 5.76 4.17 14.82; Si51 9.61 4.09 14.88; Si56 3.82 5.47 14.86; Si58 7.71 5.47 14.86; H81 7.68 6.33 16.07; Br84 5.76 3.03 16.80; F85 5.82 6.02 18.11; H86 5.78 5.12 17.88", "saddle 1": "Si40 7.68 6.81 12.95; Si46 5.80 2.74 12.97; Si49 5.76 4.14 14.87; Si51 9.62 4.02 14.88; Si56 3.79 5.41 14.85; Si58 8.02 5.72 15.00; H81 8.92 6.74 15.62; Br84 5.63 2.84 16.73; F85 6.93 6.23 16.49; H86 6.31 5.48 15.92", "saddle 2": "Si40 7.76 6.90 12.88; Si46 5.72 2.67 13.06; Si49 5.62 4.05 15.01; Si51 9.61 4.11 14.83; Si56 3.77 5.47 14.88; Si58 7.89 5.68 14.87; H81 8.13 6.71 15.92; Br84 5.26 2.58 16.72; F85 6.74 4.89 16.16; H86 6.66 4.92 14.06", "the path's end": "Si40 7.79 6.95 12.81; Si46 5.69 2.64 13.13; Si49 5.45 3.74 15.27; Si51 9.62 4.14 14.83; Si56 3.82 5.43 14.96; Si58 7.83 5.63 14.68; H81 7.52 6.35 15.94; Br84 4.39 2.80 17.06; F85 6.85 3.70 16.11; H86 6.55 4.94 14.24"}, "run_times": ["search for the step's paths with the learned potential PET-MAD and D3(BJ) (86 atoms): 2,623 s on 16 vCPUs (AMD EPYC).", "starts for a second search with the learned potential PET-MAD and D3(BJ) (86 atoms): 197 s on 8 vCPUs (AMD EPYC).", "searches for saddles and their ends with a learned potential, and not DFT (86 atoms): 48 s on one shared H100.", "single points on a second search's paths with the learned potential PET-MAD and D3(BJ) (86 atoms): 38 s on 4 vCPUs (AMD EPYC).", "search for the lowest product with the learned potential PET-MAD and D3(BJ) (86 atoms): 153 s on 16 vCPUs (Intel Xeon).", "first guesses at the step's saddles with the learned potential PET-MAD and D3(BJ) (86 atoms): 213 s on 16 vCPUs (AMD EPYC).", "relaxations with a learned potential, and not DFT (86 atoms): 42 s on one shared H100.", "checks of the proposed structures with the learned potential PET-MAD and D3(BJ) (86 atoms): 18 s on 8 vCPUs (AMD EPYC).", "single points of a molecule or a capped cluster in HSE06-D3(BJ), ωB97M-V, r²SCAN+rVV10, in a triple-zeta basis, in PySCF, 3 runs (2 to 22 atoms): 10 to 203 s each on 8 vCPUs (AMD EPYC, Intel Xeon).", "CCSD(T) of a molecule or a capped cluster in a triple-zeta basis, with MP2 in a quadruple-zeta one, in PySCF, 2 runs (20 to 22 atoms): 588 to 1,270 s each on 16 vCPUs (AMD EPYC).", "CCSD(T) of a molecule or a capped cluster in a triple-zeta basis, with MP2 in a quadruple-zeta one, in PySCF (2 atoms): 10 s on 8 vCPUs (AMD EPYC)."]}